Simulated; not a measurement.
{"formula": "Ca2HgTe4O10Cl2", "space_group": "P-1", "property": "orbital make-up of the electronic states", "method": {"name": "r²SCAN, with Löwdin's projections of the states", "program": "our DFT code", "known_error": "In our tests on 61 crystals, our DFT code and VASP agreed within 0.05 eV on a centre and 1 point on a share nine times in ten, but another choice of orbitals often changes a share by 10 to 60% of itself, and typically moves a centre by 0.1 eV, or by 0.3 for an early metal's d and 0.7 for a metal's p."}, "notes": ["Our DFT code projects the states on free atoms' orbitals, made orthogonal by Löwdin's method, and our own script averages over energy, so counts and shares are approximate.", "A shell's centre is the mean energy of the middle 80% of its filled states, over all its element's atoms, and its marks are the means around their 10% and 90% points. Its count includes its share of the bonds, so a formally empty shell has one too.", "What a shell has below the lowest energy that is counted, as in the 2s bands of N, O and F, is left out, so its count can be short.", "Energies are from the valence-band top, and states are counted down to −12 eV, or −17 for Hg 5d and Te 5s. A shell may have gaps between its marks, so its centre is a mean and needn't be a level. Weight in a distant band can pull a mark far out, and the centre too.", "The shares of the highest filled and the lowest empty state are means over any states that are degenerate with them. Those within 0.3 eV can differ, since a flatter band nearby can outweigh that state.", "The empty d shell of Ca is projected on for the shares, and not for the counts.", "The d shell of Ca is wide enough to take in part of the neighbours' states, so its weight in the filled states can be too high.", "These states are calculated without spin–orbit coupling, which would split Hg 5d and Te 5p.", "The remaining notes are on the crystal's structure and ground state.", "The gap in r²SCAN is typically 20 to 30% too narrow, by our tests."], "caution": "Some of these results are doubtful; see the notes after them.", "values": {"filled_shells": {"Hg 5d": {"electrons_per_atom": 9.9, "centre_eV": -4.77, "lower_mark_eV": -5.5, "upper_mark_eV": -2.2}, "Te 5s": {"electrons_per_atom": 1.4, "centre_eV": -8.16, "lower_mark_eV": -10.7, "upper_mark_eV": -1.0}, "Te 5p": {"electrons_per_atom": 1.9, "centre_eV": -4.09, "lower_mark_eV": -6.1, "upper_mark_eV": -1.3}, "Cl 3p": {"electrons_per_atom": 5.7, "centre_eV": -1.36, "lower_mark_eV": -3.5, "upper_mark_eV": -0.3}, "O 2p": {"electrons_per_atom": 5.1, "centre_eV": -2.56, "lower_mark_eV": -5.8, "upper_mark_eV": -0.7}}, "shares_within_0.3_eV_of_the_valence_band_top_percent": {"O 2p": 50, "Cl 3p": 29, "Hg 5d": 12, "Te 5s": 3, "Te 5p": 3, "Ca 3d": 1, "the rest": 2}, "shares_within_0.3_eV_of_the_conduction_band_bottom_percent": {"Te 5p": 24, "O 2p": 19, "Cl 3p": 6, "Ca 3d": 1, "Te 5s": 1, "the rest": 49}, "shares_of_the_highest_filled_state_percent": {"O 2p": 51, "Cl 3p": 27, "Hg 5d": 15, "Te 5s": 3, "Te 5p": 2, "the rest": 2}, "shares_of_the_lowest_empty_state_percent": {"Te 5p": 23, "O 2p": 12, "Cl 3p": 8, "Te 5s": 1, "Ca 3d": 1, "the rest": 56}}, "structure": {"cell": {"a": 5.506, "b": 7.239, "c": 9.581, "alpha": 67.86, "beta": 78.34, "gamma": 77.72}, "sites": [["Ca", "2i", 0.1682, 0.0926, 0.6004], ["Hg", "1a", 0, 0, 0], ["Te", "2i", 0.3807, 0.5778, 0.6354], ["Te", "2i", 0.3969, 0.1958, 0.1464], ["Cl", "2i", 0.1103, 0.6184, 0.1833], ["O", "2i", 0.0987, 0.093, 0.1979], ["O", "2i", 0.1685, 0.7971, 0.5308], ["O", "2i", 0.3313, 0.3988, 0.5233], ["O", "2i", 0.3709, 0.0391, 0.8373], ["O", "2i", 0.4515, 0.1824, 0.3428]], "relaxed_in": "r²SCAN", "starting_structure": "a calculated one from the Open Quantum Materials Database"}, "ground_state": {"method": "r²SCAN", "program": "our DFT code", "energy_above_hull_meV_per_atom": 26, "magnetic_order": "none"}, "notes_on_the_results": {"notes": ["The rest of the states lies in shells that aren't named, such as most elements' outer s, or in no orbital, as between the atoms. At the conduction-band bottom it is so large that the named shells are a poor description. Most metals' empty p shells aren't projected on, so their neighbours' counts and shares take in part of that weight.", "The remaining notes are on the crystal's structure and ground state.", "The crystal's relaxation moved far from the starting structure."]}, "run_times": {"this_property": ["Our DFT code, r²SCAN single point with density of states, 2 runs (19 atoms, 60 k-points, 693-point k-mesh for the density of states): 1.7 to 2.1 min each on 16 vCPUs (Intel Xeon).", "Of these, the runs added for the analysis of the shells (methods run: r²SCAN) used 28 vCPU-minutes.", "Of these, the runs added for the analysis of the band edges (methods run: r²SCAN) used 33 vCPU-minutes.", "A calculation may also rest on runs that weren't added for it."]}}